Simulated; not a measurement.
{"series": "Core levels after a step on amorphous InGaZnO₄ with 6.9 OH per nm²: first MCl₄ binds at O–H and loses Cl as HCl; and in this step H₂O replaces the grafted group's Cl with OH, releasing HCl", "what_changes": "the central atom M", "about": "These values are gathered from the members' own records, and the series may have further members that aren't given here. A pair of members is compared in the methods that have both. The methods disagree on it if two put it in opposite orders, each by more than any stated margin, and it's otherwise too close to tell if one is within that margin. Signs are counted likewise. A percentage is null where the mean size is within the margin. Agreement between methods doesn't show that they're right.", "quantities": [{"quantity": "O 1s binding energy from the clean face's vacuum level, in eV", "methods_and_checks": ["Plane-wave PAW DFT in VASP 6.6.1, as the difference of total energies with and without a core hole, corrected on a surface for the hole's periodic images. Each functional takes the same structure, which r²SCAN+rVV10 in our DFT code relaxed, mostly from a learned potential's proposal. Each element's binding energies are tied to one measured line, so the functionals' agreement on their size shows little, and it's their changes between members that test them. The runs have a frozen core, and on our test molecules r²SCAN's 2p shifts of Al, Si, P and S were on average 6 to 7% larger than all-electron PySCF's, by up to 0.6 eV, and some metals' were off by as large a share or more. A small shift whose initial- and final-state parts nearly cancel can be off by a larger one. A member with unlike atoms of an element gives the sort that its note names. Unless the quantity names an element, that atom can be of another element from one member to the next, as the one that binds comes first. Outside metals each face has its own zero, its vacuum level, so a change of binding energy between faces includes that of their potentials, and spectra wouldn't show it as it stands. Members can differ in their site and coverage, and their own records have the known errors."], "members": [{"member": "Hf", "note": "1s of O in Cl2HHfO, bonded to H and Hf, and to Ga of the surface; its own record has a doubt; its sort is unchecked against measurements", "r²SCAN": 535.88, "HSE06": 535.86, "PBEsol": 535.87}, {"member": "Si", "note": "1s of O in Cl2HOSi, bonded to H and Si; its sort is unchecked against measurements", "r²SCAN": 536.84, "HSE06": 536.87, "PBEsol": 536.77}, {"member": "Ti", "note": "1s of O in Cl2HOTi, bonded to H and Ti, and to Ga of the surface; its sort is unchecked against measurements", "r²SCAN": 537.31, "HSE06": 537.36, "PBEsol": 537.23}, {"member": "Zr", "note": "1s of O in Cl2HOZr, bonded to H and Zr, and to In of the surface; its own record has a doubt; its sort is unchecked against measurements", "r²SCAN": 536.18, "HSE06": 536.22, "PBEsol": 536.15}], "agreement": {"margin": 0.1, "all methods": {"on_each_member's_sign": {"agree": 4, "disagree": 0}, "on_each_pair's_order": {"agree": 6, "disagree": 0}}, "HSE06 against r²SCAN": {"on_each_member's_sign": {"agree": 4, "disagree": 0}, "on_each_pair's_order": {"agree": 6, "disagree": 0}, "mean_difference": 0.025, "mean_absolute_difference_as_percent_of_the_mean_size": 0.0, "mean_absolute_difference_in_changes_between_members_as_percent_of_their_mean_size": 4.4}, "PBEsol against r²SCAN": {"on_each_member's_sign": {"agree": 4, "disagree": 0}, "on_each_pair's_order": {"agree": 6, "disagree": 0}, "mean_difference": -0.0475, "mean_absolute_difference_as_percent_of_the_mean_size": 0.0, "mean_absolute_difference_in_changes_between_members_as_percent_of_their_mean_size": 5.1}}}, {"quantity": "Cl 2p3/2 binding energy from the clean face's vacuum level, in eV", "methods_and_checks": ["Plane-wave PAW DFT in VASP 6.6.1, as the difference of total energies with and without a core hole, corrected on a surface for the hole's periodic images. Each functional takes the same structure, which r²SCAN+rVV10 in our DFT code relaxed, mostly from a learned potential's proposal. Each element's binding energies are tied to one measured line, so the functionals' agreement on their size shows little, and it's their changes between members that test them. The runs have a frozen core, and on our test molecules r²SCAN's 2p shifts of Al, Si, P and S were on average 6 to 7% larger than all-electron PySCF's, by up to 0.6 eV, and some metals' were off by as large a share or more. A small shift whose initial- and final-state parts nearly cancel can be off by a larger one. A member with unlike atoms of an element gives the sort that its note names. Unless the quantity names an element, that atom can be of another element from one member to the next, as the one that binds comes first. Outside metals each face has its own zero, its vacuum level, so a change of binding energy between faces includes that of their potentials, and spectra wouldn't show it as it stands. Members can differ in their site and coverage, and their own records have the known errors."], "members": [{"member": "Hf", "note": "2p3/2 of Cl in Cl2HHfO, bonded to Hf; its own record has a doubt; its sort is unchecked against measurements", "r²SCAN": 202.56, "HSE06": 202.57, "PBEsol": 202.57}, {"member": "Si", "note": "2p3/2 of Cl in Cl2HOSi, bonded to Si; its sort is unchecked against measurements", "r²SCAN": 205.03, "HSE06": 205.08, "PBEsol": 204.94}, {"member": "Ti", "note": "2p3/2 of Cl in Cl2HOTi, bonded to Ti; its sort is unchecked against measurements", "r²SCAN": 203.45, "HSE06": 203.55, "PBEsol": 203.43}, {"member": "Zr", "note": "2p3/2 of Cl in Cl2HOZr, bonded to Zr; its own record has a doubt; its sort is unchecked against measurements", "r²SCAN": 202.89, "HSE06": 202.95, "PBEsol": 202.92}], "agreement": {"margin": 0.1, "all methods": {"on_each_member's_sign": {"agree": 4, "disagree": 0}, "on_each_pair's_order": {"agree": 6, "disagree": 0}}, "HSE06 against r²SCAN": {"on_each_member's_sign": {"agree": 4, "disagree": 0}, "on_each_pair's_order": {"agree": 6, "disagree": 0}, "mean_difference": 0.055, "mean_absolute_difference_as_percent_of_the_mean_size": 0.0, "mean_absolute_difference_in_changes_between_members_as_percent_of_their_mean_size": 3.5}, "PBEsol against r²SCAN": {"on_each_member's_sign": {"agree": 4, "disagree": 0}, "on_each_pair's_order": {"agree": 6, "disagree": 0}, "mean_difference": -0.0175, "mean_absolute_difference_as_percent_of_the_mean_size": 0.0, "mean_absolute_difference_in_changes_between_members_as_percent_of_their_mean_size": 4.9}}}, {"quantity": "shift from the substrate's own line, of a surface atom that the species has changed, in eV", "methods_and_checks": ["Plane-wave PAW DFT in VASP 6.6.1, as the difference of total energies with and without a core hole, corrected on a surface for the hole's periodic images. Each functional takes the same structure, which r²SCAN+rVV10 in our DFT code relaxed, mostly from a learned potential's proposal. Each element's binding energies are tied to one measured line, so the functionals' agreement on their size shows little, and it's their changes between members that test them. The runs have a frozen core, and on our test molecules r²SCAN's 2p shifts of Al, Si, P and S were on average 6 to 7% larger than all-electron PySCF's, by up to 0.6 eV, and some metals' were off by as large a share or more. A small shift whose initial- and final-state parts nearly cancel can be off by a larger one. A member with unlike atoms of an element gives the sort that its note names. Unless the quantity names an element, that atom can be of another element from one member to the next, as the one that binds comes first. Outside metals each face has its own zero, its vacuum level, so a change of binding energy between faces includes that of their potentials, and spectra wouldn't show it as it stands. Members can differ in their site and coverage, and their own records have the known errors."], "members": [{"member": "Hf", "note": "1s of surface O bonded to H and In, and to Hf of the species; its own record has a doubt; its sort is unchecked against measurements", "r²SCAN": 1.95, "HSE06": 1.98, "PBEsol": 1.8}, {"member": "Si", "note": "1s of surface O bonded to Ga, and to Si of the species; its sort is unchecked against measurements", "r²SCAN": 1.74, "HSE06": 1.78, "PBEsol": 1.63}, {"member": "Ti", "note": "1s of surface O bonded to Ga, and to Ti of the species; its sort is unchecked against measurements", "r²SCAN": 1.19, "HSE06": 1.25, "PBEsol": 1.11}, {"member": "Zr", "note": "1s of surface O bonded to 2 Zn, and to Zr of the species; its own record has a doubt; its sort is unchecked against measurements", "r²SCAN": 0.32, "HSE06": 0.32, "PBEsol": 0.34}], "agreement": {"margin": 0.1, "all methods": {"on_each_member's_sign": {"agree": 4, "disagree": 0}, "on_each_pair's_order": {"agree": 6, "disagree": 0}}, "HSE06 against r²SCAN": {"on_each_member's_sign": {"agree": 4, "disagree": 0}, "on_each_pair's_order": {"agree": 6, "disagree": 0}, "mean_difference": 0.0325, "mean_absolute_difference_as_percent_of_the_mean_size": 2.5, "mean_absolute_difference_in_changes_between_members_as_percent_of_their_mean_size": 3.5}, "PBEsol against r²SCAN": {"on_each_member's_sign": {"agree": 4, "disagree": 0}, "on_each_pair's_order": {"agree": 6, "disagree": 0}, "mean_difference": -0.08, "mean_absolute_difference_as_percent_of_the_mean_size": 6.9, "mean_absolute_difference_in_changes_between_members_as_percent_of_their_mean_size": 9.9}}}]}